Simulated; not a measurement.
{"reaction": "SiF3(OSiH3) → SiF3 + OSiH3", "what": "Loss of OSiH3 from trifluoro(siloxy)silane as a radical, in the gas", "ligands": {"OSiH3": "siloxo"}, "about": "Each species is calculated as one uncharged molecule in vacuum, in its lowest form found, whatever its form in a real solid, liquid or vapour. Molecules are chosen to fill series, and some have never been made.", "series": ["Loss of X from SiF3X as a radical, in the gas", "Loss of OSiH3 from Si(OSiH3)Z3 as a radical, in the gas"], "method": {"program": "The DFT code, in Gaussian basis sets, with all electrons and scalar relativity (X2C).", "structures": "Shapes, conformers and spins were searched with the learned potential OrbMol-v2. The lowest few of each spin were then relaxed in PBE0-D3(BJ), which also gave the harmonic vibrations. That used x2c-TZVPPall on C and H, and the energies' basis on other atoms.", "energies": "Single points on those structures, each with a search for lower electronic states, in x2c-TZVPPall (quadruple zeta from K on) with added diffuse functions, and with no counterpoise correction. Open shells are unrestricted, and so is a singlet where that lowers it. Each species has the spin that is lowest in ωB97M-V, which is the main method. ωB97M(2) is a double hybrid.", "CCSD(T)": "On restricted Hartree–Fock orbitals, in x2c-TZVPPall, plus MP2's change on going to x2c-QZVPPall with added diffuse functions. Hf to Hg instead have cc-pwCVTZ-PP and cc-pwCVQZ-PP, with core potentials. The valence is correlated, with any shells just under it, and the rest is frozen. It isn't extrapolated to a complete basis.", "thermal_terms": "An ideal gas at 1 bar, of rigid rotors with PBE0-D3(BJ)'s unscaled harmonic vibrations. The entropy of modes under about 100 cm⁻¹ is damped by Grimme's formula. Only one conformer counts, so entropies and free energies of floppy molecules are rough. All the methods share these terms, and the spin–orbit shift.", "charges_and_bond_orders": "Intrinsic charges and spin populations come from the DFT code's own form of intrinsic atomic orbitals, and bond orders are Wiberg–Mayer indices in similar orbitals.", "spin_orbit_coupling": "Only degenerate radicals' first-order lowering is counted, from their PBE0 orbitals, or for a free atom from the DFT code's built-in PBE atom."}, "check_against_measurements": "This reaction counts as unchecked, as the check had too few cases like it. On 36 measured main-group bond enthalpies (nearly all to H, halogens or alkyls, and none of them to Ga or In), ωB97M-V is off by a mean of 10 kJ/mol (3.1%), and passes the marks that were set beforehand.", "check_of_the_search": "Of 139 random reactions that were searched again, with 2.5 times the effort and other random starts, 0 of 263 species and 2 of 32 saddles came out over 4 kJ/mol lower. The largest fall in a barrier was 41 kJ/mol (13%). The reaction enthalpies moved by a mean of 0.1 kJ/mol (0.04%). That leaves out 1 whose repeat hadn't ended.", "products_less_reactants": {"enthalpy_at_298_K_kJ_per_mol": {"ωB97M-V": 599.8, "PBE0-D3(BJ)": 571.6, "r²SCAN-D4": 566.9, "ωB97M(2)": 599.4, "CCSD(T)": 609.6}, "agreement": "The 5 values agree on its sign. They span 43 kJ/mol, or 7% of ωB97M-V's.", "its_parts_kJ_per_mol": {"ωB97M-V electronic energy": 613.6, "spin–orbit shift": -0.7, "PBE0-D3(BJ) zero-point energy": -14.8, "heating to 298 K": 1.7}, "PBE0-D3(BJ)_entropy_at_298_K_J_per_mol_K": 154, "ωB97M-V_Gibbs_energy_at_1_bar_kJ_per_mol": {"298 K": 554, "500 K": 520, "700 K": 486}, "D3(BJ)_dispersion's_part_of_PBE0's_value_kJ_per_mol": 6.3}, "the_broken_bond_in_PBE0-D3(BJ)": {"ligand": "OSiH3", "distances_Å": {"Si–O": 1.584}, "bond_order": 0.83, "relaxed_force_constant_N_per_m": 582, "ligand's_intrinsic_charge_e": -0.43, "ligand's_Bader_charge_e": -0.8, "electronic_energy_to_part_the_unrelaxed_fragments_kJ_per_mol": 588, "their_relaxation_afterwards_kJ_per_mol": {"the rest": -1, "the ligand": -3}}, "ceilings_on_the_rate": {"method": "A rough ceiling, as no path was searched: the equilibrium constant, times the rate at which the two products would rejoin if every collision of hard spheres 5 Å across did so, and at most kT/h. A barrier to rejoining, a change of spin or the need to line up makes the real rate lower, perhaps by powers of ten. It's the forward rate alone, in the high-pressure limit, so a small molecule at a reactor's pressure can be far slower, and a surface far faster. The rates aren't checked against measurements, and an error of 10 kJ/mol changes one 8-fold at 300 °C. The methods share their entropies, whose error can be tenfold too, and isn't in the spread.", "200 °C": {"log10_of_the_rate_per_s": {"ωB97M-V": -48.1, "PBE0-D3(BJ)": -45.0, "r²SCAN-D4": -44.4, "ωB97M(2)": -48.0, "CCSD(T)": -49.1}, "spread_across_methods_in_powers_of_ten": 4.7, "in_ωB97M-V": {"set_by": "the products' parting", "ΔH_kJ_per_mol": 599, "log10_of_the_prefactor_of_exp(−ΔH/RT)_per_s": 18.0}}, "300 °C": {"log10_of_the_rate_per_s": {"ωB97M-V": -36.5, "PBE0-D3(BJ)": -33.9, "r²SCAN-D4": -33.5, "ωB97M(2)": -36.4, "CCSD(T)": -37.4}, "spread_across_methods_in_powers_of_ten": 3.9, "in_ωB97M-V": {"set_by": "the products' parting", "ΔH_kJ_per_mol": 598, "log10_of_the_prefactor_of_exp(−ΔH/RT)_per_s": 18.0}}, "400 °C": {"log10_of_the_rate_per_s": {"ωB97M-V": -28.3, "PBE0-D3(BJ)": -26.1, "r²SCAN-D4": -25.7, "ωB97M(2)": -28.3, "CCSD(T)": -29.1}, "spread_across_methods_in_powers_of_ten": 3.3, "in_ωB97M-V": {"set_by": "the products' parting", "ΔH_kJ_per_mol": 597, "log10_of_the_prefactor_of_exp(−ΔH/RT)_per_s": 18.0}}}, "species": [{"species": "SiF3(OSiH3)", "name": "trifluoro(siloxy)silane", "formula": "H3F3OSi2", "spin": "singlet", "starts_relaxed": {"by the learned potential": 16, "by DFT, until clearly higher": 2}, "in_PBE0-D3(BJ)": {"bonds_to_the_centre": [{"ligand": "F", "count": 3, "distances_Å": {"Si–F": 1.57}, "bond_order": 0.68, "relaxed_force_constant_N_per_m": 592, "ligand's_intrinsic_charge_e": -0.55}, {"ligand": "OSiH3", "count": 1, "distances_Å": {"Si–O": 1.584}, "bond_order": 0.83, "relaxed_force_constant_N_per_m": 582, "ligand's_intrinsic_charge_e": -0.43}], "angles_degrees": {"F–Si–F": [108], "F–Si–O": [110, 111]}, "centre's_charge_e": {"intrinsic": 2.08, "Bader": 3.34}, "dipole_moment_D": 2.05, "highest_filled_level_eV": -9.7, "orbital_gap_eV": 9.01, "zero_point_energy_kJ_per_mol": 104.3, "entropy_at_298_K_J_per_mol_K": 381, "strongest_harmonic_infrared_bands_[cm⁻¹,km/mol]": [[974, 270], [994, 222], [1002, 225], [1198, 599], [2245, 170]], "atoms_Å": "Si 0.000 0.000 0.000; F 1.174 0.236 1.015; F -0.888 1.295 -0.012; F -0.875 -1.185 0.535; Si 1.372 -0.009 -2.834; O 0.547 -0.339 -1.448; H 0.913 1.291 -3.375; H 2.821 0.047 -2.531; H 1.086 -1.098 -3.792"}}, {"species": "SiF3", "name": "silicon trifluoride", "formula": "F3Si", "spin": "doublet", "⟨S²⟩_in_ωB97M-V": 0.751, "starts_relaxed": {"by the learned potential": 16, "by DFT, until clearly higher": 3}, "in_PBE0-D3(BJ)": {"bonds_to_the_centre": [{"ligand": "F", "count": 3, "distances_Å": {"Si–F": 1.581}, "bond_order": 0.73, "relaxed_force_constant_N_per_m": 555, "ligand's_intrinsic_charge_e": -0.54}], "angles_degrees": {"F–Si–F": [108]}, "centre's_charge_e": {"intrinsic": 1.63, "Bader": 2.55}, "centre's_intrinsic_spin_population": 0.83, "dipole_moment_D": 1.11, "highest_filled_level_eV": -7.92, "orbital_gap_eV": 4.48, "zero_point_energy_kJ_per_mol": 22.1, "entropy_at_298_K_J_per_mol_K": 283, "strongest_harmonic_infrared_bands_[cm⁻¹,km/mol]": [[282, 20], [399, 58], [826, 75], [954, 371]], "atoms_Å": "Si 0.000 0.000 0.000; F -1.015 0.765 0.940; F -0.079 0.652 -1.438; F 1.459 0.234 0.562"}}, {"species": "OSiH3", "name": "siloxyl radical", "formula": "H3OSi", "smiles": "[O][SiH3]", "spin": "doublet", "⟨S²⟩_in_ωB97M-V": 0.754}], "run_times": ["search over shapes, conformers and spins, with the learned potential OrbMol-v2, 3 runs (4 to 9 atoms): 13 to 37 s each on 4 vCPUs (AMD EPYC).", "PBE0-D3(BJ) relaxations and vibrations, in the DFT code, 3 runs (4 to 9 atoms): 34 to 144 s each on 4 vCPUs (AMD EPYC).", "single points in four functionals, with PBE0's charges and bond orders, in the DFT code, 3 runs (4 to 9 atoms): 13 to 44 s each on 4 vCPUs (AMD EPYC).", "CCSD(T) in a triple-zeta basis, and MP2 in a quadruple-zeta one, in the DFT code (9 atoms): 59 s on 8 vCPUs (AMD EPYC).", "CCSD(T) in a triple-zeta basis, and MP2 in a quadruple-zeta one, in the DFT code, 2 runs (4 to 5 atoms): 16 to 19 s each on 4 vCPUs (AMD EPYC).", "PBE0-D3(BJ) single points of the two unrelaxed fragments, in the DFT code (5 atoms): 6 s on 4 vCPUs (AMD EPYC)."]}